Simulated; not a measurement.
{"formula": "Y2MgPdO6", "space_group": "R-3", "property": "band gap", "method": {"name": "HSE06, without phonons or spin–orbit coupling, but for the values that name the coupling", "program": "dft", "known_error": "We have no test on such crystals, and in our tests on nine compounds of Pd, Pt or Ir without moments, none an oxide, fluoride or chloride, HSE06 missed the measured gap by 0.3 eV on average, either way."}, "notes": ["If this gap lies between the filled and the empty d levels of Pd, excitations within that shell can absorb light far below it.", "Coordinates of k are in the reciprocal axes of the conventional cell."], "structure": {"cell": {"a": 5.539, "c": 12.99}, "sites": [["Y", "6c", 0, 0, 0.2634], ["Mg", "3a", 0, 0, 0], ["Pd", "3b", 0, 0, 0.5], ["O", "18f", 0.0141, 0.4066, 0.2539]], "relaxed_in": "r²SCAN", "starting_structure": "a calculated one from the Alexandria database"}, "values": {"band_gap_eV": 3.7, "gap_type": "direct", "valence_top_at": "zone-boundary point k = (0, 0.5, 1)", "conduction_bottom_at": "zone-boundary point k = (0, 0.5, 1)", "least_direct_gap_eV": 3.7, "band_gap_with_spin_orbit_eV": 3.71}, "ground_state": {"method": "r²SCAN", "program": "dft", "energy_above_hull_meV_per_atom": 79, "band_gap_eV": 2.34, "magnetic_order": "none"}, "notes_on_the_results": {"notes": ["The gap with spin–orbit coupling is HSE06's, plus the 0.01 eV that the coupling adds to the gap in r²SCAN on this structure.", "The remaining notes are on the crystal's structure and ground state.", "Another structure of this formula, one from Alexandria in space group P2_1/c, lies 69 meV per atom below the crystal."]}, "run_times": {"this_property": ["HSE06 single point with band energies (10 atoms, 80 k-points, bands at 2 k-points): 17 s on 16 vCPUs (AMD EPYC).", "r²SCAN+SOC single point with band energies (10 atoms, 80 k-points, with a search for the band edges over many further k-points): 6 s on 16 vCPUs (AMD EPYC).", "Together these used 6.1 vCPU-minutes.", "Of these, the runs added for a study of the band edges with spin–orbit coupling (methods run: r²SCAN+SOC) used 96 vCPU-seconds.", "A calculation may also rest on runs that weren't added for it."]}}